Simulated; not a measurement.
{"material": "amorphous SiO₂/largely crystalline HfO₂ with an oxide layer of 75% Ta and 25% Li", "family": "dipole layers between amorphous silica and largely crystalline hafnia", "design": {"dopant": "Li", "codopant": "Ta", "share": 75}, "added_cations_1e14_per_cm2": {"Li": 1.81, "Ta": 5.44}, "method": "Learned potentials made this structure. NEP89 quenched the two films, and PET-MAD relaxed them, and then, with every mass set to 25 u, melted the middle of the stack at 5000 K, held it at 3200 K for 4.5 ps, cooled it to 1400 K in 9 ps and then to 100 K, and relaxed it. r²SCAN at 500 eV (PAW, Γ point, dipole correction) then relaxed it for up to 12 steps, towards 0.12 eV/Å. Atoms tagged 0 stayed where the potentials put them, and those tagged 2 moved as one body. The undoped stacks' and crystalline oxides' values were calculated beforehand in the DFT code, with the same PAW files. A threshold shift is the vacuum step of a blank, which is the same stack with a layer of HfO₂, less this stack's.", "check_against_measurements": "This method missed its check: for six elements, differences between mean shifts were 0.32 V off, where 0.25 was allowed and predicting no change gives 0.44. That supports a large change's direction, and not its size. The other quantities are unchecked. No measured shift was compared for Li.", "limits": "There is no silicon channel, gate metal or fixed charge, and the layer was put at the interface by hand. The potentials have no explicit long-range electrostatics. PET-MAD's energies favour large dipoles more than r²SCAN's do, so it probably exaggerates differences between layers. The slab's free faces can set its gap. The melt's height is fixed by an assumed volume for each oxide, which the added thickness mostly repeats.", "note": "This is one small glass. Its step scatters from glass to glass by 0.6 to 1.2 V, depending on the layer, so only the mean of many is a prediction. A state's shares are as the DFT code divides it among the atoms, and another division would give other shares.", "zero_of_the_shifts": "The blank only adds HfO₂ to HfO₂, which should shift nothing, yet its vacuum step lies 0.26 ± 0.05 V from that of the stack with no layer, for an unknown cause. So the zero of these shifts is unsure by about that much, and those from the blank were mostly more negative than the measured ones.", "threshold_shift_of_all_cells_V": {"mean": -0.517, "standard_error": 0.08, "cells": 126, "mean_from_the_stack_with_no_layer": -0.257}, "r2SCAN": {"vacuum_step_hafnia_less_silica_eV": -0.966, "slab_gap_eV": 3.87, "highest_filled_state_shares": {"Si": 0.0, "O": 0.95, "Hf": 0.04, "Ta": 0.0, "Li": 0.0}, "lowest_empty_state_shares": {"Si": 0.01, "O": 0.37, "Hf": 0.04, "Ta": 0.57, "Li": 0.01}, "threshold_shift_V": -0.43, "largest_force_left_eV_per_angstrom": 0.374, "dopants": {"Li": {"effective_coordination_number": 4.25, "oxygen_bond_angstrom": 1.987, "share_of_its_oxygens_on_Si": 0.0, "share_of_its_oxygens_on_Hf": 0.78}, "Ta": {"effective_coordination_number": 5.02, "oxygen_bond_angstrom": 1.934, "share_of_its_oxygens_on_Si": 0.12, "share_of_its_oxygens_on_Hf": 0.64}}, "Si_O_Si_bridges": 46, "oxygens_on_one_Si": 4, "O_O_bonds": 0}, "structure_from_the_learned_potentials": {"cell_angstrom": [10.5, 10.5, 29.0], "elements": "Si O O Si O O O O O O O O O O Si O O O O Si O Si O Si O O O Si O O Si O Si Si O O O O O Si O O Si Si Si Si Si O O O O O O Si Si O O O Si Si Si Si O O O O O O Si Si O O O O Hf O O Hf Hf O O Hf O O O O O Hf Hf O O Hf Hf O O Hf O O O O O Hf O O O Hf Hf Hf O O Hf O O O Hf O O O O O O O O Hf O Hf Hf Hf Hf O O O O O O O O Hf Hf Hf Hf O O O O O Ta O O O O O O O Ta Li Ta Ta Li O O O O O O Ta O Ta", "tags": "100111110011010010000000101011011001100100010100000110010011110011111001221221222221111112221121211121212221121212221122112211212111221212221111111111111111111111111111", "positions_angstrom": [[5.415, 4.99, 9.819], [6.033, 1.217, 6.242], [3.886, 8.082, 8.558], [2.917, 3.22, 10.966], [1.341, 0.592, 12.009], [0.468, 6.315, 11.822], [7.903, 10.047, 10.16], [6.805, 4.254, 10.181], [4.447, 2.524, 7.968], [1.002, 2.716, 5.205], [3.207, 2.458, 12.354], [7.544, 2.023, 11.114], [8.086, 0.843, 7.928], [1.59, 7.752, 9.752], [3.244, 1.565, 8.498], [6.092, 9.52, 7.774], [1.5, 3.974, 11.218], [9.304, 9.105, 7.976], [6.905, 5.936, 5.97], [1.547, 9.244, 5.809], [5.449, 5.414, 8.221], [9.769, 4.477, 8.438], [0.288, 3.91, 7.337], [2.596, 6.413, 5.932], [6.524, 10.32, 12.34], [10.462, 9.365, 5.53], [10.229, 0.494, 9.772], [6.982, 0.121, 6.944], [3.41, 5.939, 12.491], [4.097, 4.141, 10.318], [2.14, 1.703, 5.82], [9.245, 4.139, 11.524], [4.969, 6.47, 12.402], [4.805, 9.402, 8.745], [7.857, 9.764, 5.876], [8.967, 3.259, 9.146], [1.955, 8.074, 12.473], [8.753, 5.523, 7.747], [1.642, 5.239, 5.334], [2.76, 0.947, 12.809], [5.622, 3.816, 6.069], [9.032, 7.354, 5.913], [8.516, 5.862, 6.183], [7.748, 0.46, 11.506], [4.952, 2.414, 6.418], [10.483, 0.045, 11.357], [9.152, 8.893, 6.341], [4.192, 6.049, 5.912], [2.104, 0.169, 5.268], [2.278, 7.878, 5.227], [9.487, 4.816, 5.322], [2.71, 1.997, 9.924], [10.347, 8.919, 11.274], [5.515, 5.344, 6.585], [2.284, 7.912, 8.309], [5.202, 9.416, 10.302], [2.138, 6.531, 7.487], [2.01, 1.713, 7.456], [8.94, 10.377, 8.945], [0.985, 7.806, 11.23], [0.16, 4.851, 11.099], [8.122, 3.406, 10.53], [3.814, 0.082, 8.336], [1.738, 9.137, 7.412], [0.044, 5.317, 9.564], [9.192, 0.462, 12.269], [5.444, 6.249, 10.868], [3.82, 10.33, 12.307], [5.152, 9.54, 11.908], [0.465, 4.179, 5.747], [3.65, 2.209, 5.47], [5.119, 8.08, 12.667], [7.313, 10.11, 23.729], [2.066, 3.099, 23.746], [4.976, 10.227, 18.472], [2.066, 10.104, 23.734], [4.509, 6.596, 23.795], [2.297, 8.438, 19.678], [5.938, 3.1, 22.255], [9.753, 3.103, 23.792], [7.313, 3.107, 23.722], [0.693, 10.105, 22.262], [9.755, 6.606, 23.786], [0.216, 0.555, 15.584], [8.032, 10.211, 16.561], [0.357, 6.165, 16.289], [0.937, 3.097, 20.149], [4.86, 3.157, 18.359], [7.498, 4.813, 19.662], [2.065, 6.606, 23.745], [4.509, 3.094, 23.79], [0.695, 3.106, 22.271], [2.387, 4.891, 19.653], [8.596, 10.127, 19.327], [10.078, 4.854, 21.977], [3.827, 8.57, 16.052], [2.102, 8.352, 21.782], [3.471, 10.149, 19.803], [6.078, 10.435, 20.102], [1.02, 10.083, 20.153], [7.35, 8.354, 21.777], [10.136, 3.213, 18.588], [10.076, 8.356, 21.971], [2.383, 9.825, 16.626], [2.105, 4.857, 21.789], [8.608, 8.355, 23.359], [3.357, 1.347, 23.368], [7.535, 1.396, 19.621], [1.114, 4.709, 18.04], [7.351, 4.862, 21.773], [2.203, 1.301, 19.628], [4.508, 10.097, 23.793], [6.276, 4.858, 18.047], [9.754, 10.105, 23.785], [8.604, 1.354, 23.356], [7.348, 1.355, 21.771], [6.137, 1.436, 17.988], [6.218, 6.394, 20.127], [10.077, 1.358, 21.972], [4.822, 1.348, 21.971], [3.472, 6.654, 19.87], [2.262, 2.999, 16.045], [4.827, 4.851, 21.98], [3.357, 8.346, 23.368], [2.372, 7.755, 14.921], [5.05, 6.601, 18.515], [8.605, 4.854, 23.36], [4.816, 5.074, 15.414], [5.939, 10.1, 22.26], [0.75, 5.003, 13.987], [5.594, 5.628, 13.66], [0.848, 6.473, 20.052], [2.101, 1.359, 21.783], [4.825, 8.348, 21.977], [2.937, 5.282, 15.048], [7.315, 6.606, 23.738], [5.099, 10.136, 16.153], [0.696, 6.605, 22.268], [5.944, 6.601, 22.265], [3.36, 4.848, 23.373], [9.012, 1.392, 16.085], [6.356, 8.435, 18.122], [5.158, 3.206, 16.186], [10.069, 3.313, 16.218], [9.475, 7.994, 16.905], [3.81, 4.94, 18.036], [10.347, 6.639, 18.168], [3.6, 1.365, 17.882], [4.973, 6.829, 16.299], [3.889, 8.373, 18.068], [6.156, 3.136, 20.015], [7.489, 1.903, 14.97], [8.694, 1.923, 17.939], [8.697, 3.099, 20.063], [1.017, 4.458, 15.823], [8.771, 8.616, 20.566], [5.768, 1.446, 15.559], [1.991, 6.451, 13.604], [0.765, 8.588, 16.263], [5.005, 1.519, 14.022], [9.132, 5.017, 18.437], [8.858, 7.422, 19.182], [1.243, 7.953, 18.075], [2.505, 0.869, 14.393], [3.422, 3.084, 19.794], [1.894, 1.103, 16.23], [0.966, 1.589, 18.0], [8.177, 8.912, 17.943]]}, "structure_after_r2SCAN": {"cell_angstrom": [10.5, 10.5, 29.0], "elements": "Si O O Si O O O O O O O O O O Si O O O O Si O Si O Si O O O Si O O Si O Si Si O O O O O Si O O Si Si Si Si Si O O O O O O Si Si O O O Si Si Si Si O O O O O O Si Si O O O O Hf O O Hf Hf O O Hf O O O O O Hf Hf O O Hf Hf O O Hf O O O O O Hf O O O Hf Hf Hf O O Hf O O O Hf O O O O O O O O Hf O Hf Hf Hf Hf O O O O O O O O Hf Hf Hf Hf O O O O O Ta O O O O O O O Ta Li Ta Ta Li O O O O O O Ta O Ta", "tags": "100111110011010010000000101011011001100100010100000110010011110011111001221221222221111112221121211121212221121212221122112211212111221212221111111111111111111111111111", "positions_angstrom": [[5.463, 5.094, 9.825], [6.033, 1.217, 6.242], [3.886, 8.082, 8.558], [2.947, 3.371, 10.903], [1.519, 0.654, 11.838], [0.177, 6.405, 11.702], [8.018, 10.1, 10.182], [6.815, 4.309, 10.201], [4.447, 2.524, 7.968], [1.002, 2.716, 5.205], [3.406, 2.556, 12.207], [7.562, 2.085, 11.088], [8.086, 0.843, 7.928], [1.665, 7.761, 9.813], [3.244, 1.565, 8.498], [6.092, 9.52, 7.774], [1.549, 4.104, 11.272], [9.304, 9.105, 7.976], [6.905, 5.936, 5.97], [1.547, 9.244, 5.809], [5.449, 5.414, 8.221], [9.769, 4.477, 8.438], [0.288, 3.91, 7.337], [2.596, 6.413, 5.932], [6.684, 10.455, 12.342], [10.462, 9.365, 5.53], [10.321, 0.543, 9.658], [6.982, 0.121, 6.944], [3.736, 6.264, 12.65], [4.091, 4.344, 10.296], [2.14, 1.703, 5.82], [9.281, 4.153, 11.496], [5.303, 6.648, 12.391], [4.805, 9.402, 8.745], [7.857, 9.764, 5.876], [8.939, 3.274, 9.122], [1.822, 8.029, 12.607], [8.753, 5.523, 7.747], [1.642, 5.239, 5.334], [2.902, 1.074, 12.636], [5.622, 3.816, 6.069], [9.032, 7.354, 5.913], [8.516, 5.862, 6.183], [7.9, 0.566, 11.491], [4.952, 2.414, 6.418], [10.621, 0.136, 11.242], [9.152, 8.893, 6.341], [4.192, 6.049, 5.912], [2.104, 0.169, 5.268], [2.278, 7.878, 5.227], [9.487, 4.816, 5.322], [2.697, 2.146, 9.863], [10.441, 9.028, 11.245], [5.515, 5.344, 6.585], [2.284, 7.912, 8.309], [5.274, 9.494, 10.28], [2.138, 6.531, 7.487], [2.01, 1.713, 7.456], [8.992, 10.405, 8.917], [0.926, 7.774, 11.267], [0.169, 4.924, 11.074], [8.139, 3.464, 10.522], [3.814, 0.082, 8.336], [1.738, 9.137, 7.412], [0.124, 5.269, 9.508], [9.378, 0.64, 12.178], [5.589, 6.392, 10.816], [4.004, 10.441, 12.323], [5.337, 9.674, 11.876], [0.465, 4.179, 5.747], [3.65, 2.209, 5.47], [5.443, 8.252, 12.65], [8.431, 10.525, 23.638], [3.183, 3.514, 23.656], [6.046, 10.642, 18.424], [3.183, 10.518, 23.643], [5.626, 7.011, 23.704], [3.32, 8.85, 19.566], [7.055, 3.514, 22.164], [10.87, 3.518, 23.702], [8.43, 3.521, 23.632], [1.81, 10.519, 22.172], [10.872, 7.021, 23.695], [0.859, 0.518, 15.86], [8.832, 10.434, 16.569], [1.427, 6.53, 16.012], [2.039, 3.546, 20.05], [5.987, 3.57, 18.354], [8.641, 5.289, 19.551], [3.183, 7.021, 23.654], [5.626, 3.508, 23.699], [1.812, 3.52, 22.181], [3.449, 5.297, 19.547], [9.643, 10.396, 19.262], [11.196, 5.268, 21.886], [4.789, 8.975, 16.023], [3.219, 8.766, 21.692], [4.558, 10.506, 19.769], [7.172, 10.849, 20.026], [2.107, 10.489, 20.057], [8.467, 8.768, 21.687], [11.202, 3.517, 18.521], [11.194, 8.77, 21.88], [3.435, 10.432, 16.535], [3.222, 5.271, 21.699], [9.725, 8.769, 23.269], [4.475, 1.761, 23.277], [8.618, 1.777, 19.55], [2.172, 5.042, 17.838], [8.469, 5.276, 21.683], [3.368, 1.718, 19.571], [5.626, 10.511, 23.702], [7.366, 5.311, 17.993], [10.872, 10.519, 23.695], [9.722, 1.769, 23.266], [8.466, 1.769, 21.68], [7.279, 1.858, 17.905], [7.282, 6.793, 20.06], [11.194, 1.772, 21.882], [5.939, 1.762, 21.88], [4.52, 7.054, 19.788], [3.316, 3.21, 15.864], [5.944, 5.265, 21.889], [4.475, 8.761, 23.278], [3.275, 8.269, 14.926], [6.098, 7.016, 18.469], [9.722, 5.268, 23.269], [5.624, 5.468, 15.472], [7.056, 10.514, 22.169], [1.567, 5.146, 14.006], [6.094, 5.846, 13.564], [1.9, 6.83, 19.887], [3.219, 1.773, 21.692], [5.943, 8.762, 21.886], [3.733, 5.663, 15.227], [8.432, 7.02, 23.648], [6.085, 10.508, 16.139], [1.813, 7.019, 22.177], [7.061, 7.015, 22.174], [4.478, 5.262, 23.282], [9.739, 1.599, 16.044], [7.337, 8.763, 18.147], [6.148, 3.647, 16.183], [11.18, 3.298, 16.082], [10.427, 8.264, 16.816], [4.87, 5.337, 17.913], [11.404, 6.978, 17.964], [4.823, 1.823, 18.032], [5.945, 7.27, 16.211], [4.866, 8.798, 18.0], [7.3, 3.558, 19.951], [8.212, 2.065, 14.845], [9.824, 2.154, 17.908], [9.794, 3.509, 19.962], [2.035, 4.632, 15.806], [9.906, 8.897, 20.482], [6.47, 1.851, 15.478], [2.509, 6.841, 13.937], [1.615, 9.181, 16.213], [5.485, 1.912, 14.064], [10.221, 5.307, 18.194], [9.863, 7.605, 19.104], [2.245, 8.354, 17.924], [2.636, 1.159, 14.19], [4.534, 3.57, 19.787], [2.513, 1.446, 16.082], [2.088, 1.966, 17.985], [9.158, 9.184, 17.928]]}, "run_times": ["melt and quench of 2 cells with the learned potential PET-MAD, 64 runs (168 atoms): 2,199 to 11,601 s each on 4 vCPUs (AMD EPYC, Intel Xeon).", "r²SCAN relaxation, 127 runs (168 atoms): 124 to 690 s each on 16 vCPUs (AMD EPYC, Intel Xeon).", "HSE06 single point, 4 runs (168 atoms): 436 to 1,161 s each on 16 vCPUs (AMD EPYC, Intel Xeon)."]}